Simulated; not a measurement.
{"film": "amorphous In–Ga–Zn oxide (In:Ga:Zn = 1:4:1)", "defect": "an oxygen vacancy", "method": "Plane-wave PAW DFT in VASP 6.6.1, with the potentials In_d, Ga_d_GW, Zn, O and H, at 450 eV, in a periodic amorphous cell of about 72 metal atoms, made self-consistent at the one k-point (¼, ¼, ¼). Each run begins with a rough one in PBEsol, which in a charged cell gives a BRMIX warning, as it starts from neutral atoms. Every run is a single point at a structure that r²SCAN relaxed in our DFT code, in a cell that a learned potential had quenched. A defect's structure is a minimum from a search about one site. It needn't be the lowest there, nor its charge the stable one. The cell has one defect for about 100 O, and a uniform background cancels any charge. Its O are matched to the perfect film's by the least movement, which also names any vacant site, and a distance from the defect is from the nearest of that site and its H. r²SCAN and LAK are meta-GGAs, and HSE06 is a screened hybrid. A quadrupole coupling, as NMR sees it, is C_Q = eQV_zz/h, where V_zz is the largest principal value in size of the electric field gradient at the nucleus, with the atoms at rest and no spin. η is that tensor's asymmetry, from 0 to 1, and near 1 the sign of C_Q means little. Q is 2.85783 for ²H, −25.58 for ¹⁷O, 772 for ¹¹⁵In, 107 for ⁷¹Ga and 122 for ⁶⁷Zn, in mb (Pyykkö, Mol. Phys. 116, 1328, 2018), the last good to 8%. The cores are frozen, so their polarisation is left out. The atoms described are any H, any hydroxyl's O, the nearest metal to any H on metal and, where electrons are trapped, the nearby metal or pair of metals whose spheres gain most s electrons in r²SCAN. Beside an H, those must also match the metals that hold the electrons in our DFT code. If that leaves no O or no metal, the most changed one is added, which is that within 4 Å whose 1s level the defect moves most, up or down. In, Ga and Zn count as bonded to O within 2.65, 2.35 and 2.5 Å, and to H within 2.45, 2.2 and 2.25, and H to O within 1.3.", "film's_making": "The film is modelled by 8 cubic, periodic and stoichiometric cells of 174 atoms, with no surface and no hydrogen of their own. A learned potential cooled each from a melt, at 10 K/ps from 1,900 to 700 K, at no pressure. r²SCAN relaxed the cells to zero pressure, though a cube keeps a shear stress of about 1 GPa, and aged them: it put a vacancy (neutral, and +2) or a proton at each O, or a hydride beside each metal atom, relaxed, undid that and relaxed again, and kept any form that was over 0.04 eV lower with no O–O or metal–metal bond. A wider search can still find lower ones. A sputtered or ALD film isn't made so, and its structure may differ.", "known_errors": "Against PySCF's r²SCAN with all electrons in 11 small molecules, the gradients at In, Ga and Zn were on average 10 to 12% too small with the usual potentials, and 2 to 4% with semicore ones, which free the next s and p shells. With either they were about 4% too small at O, and 3% too large at H. In four cells of amorphous InGaZnO₄, semicore potentials raised In's by 10%, Ga's by 9% and Zn's by 4%. No value here is corrected for that. In five defects' cells with the usual potentials, a cutoff of 600 eV or four k-points moved an element's in r²SCAN by under 1% on average. No larger cell was tried, and no second code has repeated a film.", "lab_check": "Against seven measured couplings of Zn, Ga and O in crystalline oxides and hydroxides, r²SCAN's median miss was 20%, which misses our bar of 15%, LAK's 20% and HSE06's 18%. r²SCAN's were 20 to 26% too small at three Ga, 43% at the one Zn, and up to 17% too large at three O. With semicore potentials, which we tried afterwards, its median miss was 18%. We found none at In or H, or in a film.", "series": "Quadrupole couplings: oxygen vacancies in amorphous In–Ga–Zn oxide (In:Ga:Zn = 1:4:1)", "cell": {"name": "cell 4, site 159", "atoms_with_no_defect": "In12 Ga48 Zn12 O102", "side_Å": 12.87, "film's_density_g/cm³": 5.53}, "charge": "0", "metals_about_the_vacant_site_in_the_perfect_film": "In3Ga", "atoms_within_4_Å_of_the_defect_or_described_below,_by_their_numbers_in_this_cell,_xyz_in_Å": "the vacant site: 0.00 0.00 0.00; Ga 43: 0.55 -0.70 -1.34; In 1: -1.58 0.84 -0.42; In 4: -1.10 -1.83 1.49; O 136: 2.48 0.79 -0.51; O 119: -0.62 2.30 1.23; O 162: -2.54 -0.75 0.46; In 9: 1.41 2.23 0.56; O 95: -0.12 -0.48 2.80; O 141: 1.83 -2.12 -1.15; O 152: -0.55 -2.12 -2.13; O 155: 1.05 0.36 -2.93; O 161: 1.18 -2.48 1.57; Ga 22: 1.76 -0.82 2.54; O 147: 1.01 2.70 -1.45; O 81: -2.03 1.02 -2.50; O 101: 1.84 1.26 2.54; In 3: -0.38 1.60 3.24; Ga 23: 2.49 1.51 -2.32; O 126: 3.30 -0.93 1.50; Ga 12: -0.61 0.93 -3.62; Ga 30: 2.87 -2.45 0.38; O 134: -1.84 -3.44 0.29; Ga 45: 0.59 -3.53 -1.69; O 98: -2.74 2.87 -0.43", "nuclei": [{"nucleus": "¹⁷O of atom 136", "is": "the most changed O within 4 Å", "neighbours_(and_how_many_O_each_metal_has)": "Ga at 1.85 Å (4 O), Ga at 1.95 Å (5 O), In at 2.10 Å (5 O)", "from_the_defect_Å": 2.66, "in_the_perfect_film": "Ga at 1.89 Å (5 O), Ga at 1.94 Å (6 O), In at 2.10 Å (6 O)", "moved_from_there_Å": 0.32, "in_the_perfect_film_in_r²SCAN": {"C_Q_MHz": 4.3, "η": 0.66}, "C_Q_MHz": {"r²SCAN": 2.92, "LAK": 2.74, "HSE06": 3.09}, "η": {"r²SCAN": 0.4, "LAK": 0.38, "HSE06": 0.41}}, {"nucleus": "⁷¹Ga of atom 43", "is": "a metal with a share of the trapped electrons", "neighbours": "O at 1.92, 1.96 and 1.98 Å; nearest metal In at 2.78 Å", "from_the_defect_Å": 1.61, "in_the_perfect_film": "O at 1.83, 1.87, 1.87 and 1.89 Å; nearest metal Ga at 2.79 Å", "moved_from_there_Å": 0.25, "s_electrons_gained_in_r²SCAN": 0.1, "in_the_perfect_film_in_r²SCAN": {"C_Q_MHz": 15.9, "η": 0.7}, "C_Q_MHz": {"r²SCAN": -19.9, "LAK": -21.6, "HSE06": -20.6}, "η": {"r²SCAN": 0.36, "LAK": 0.35, "HSE06": 0.35}}, {"nucleus": "¹¹⁵In of atom 1", "is": "a metal with a share of the trapped electrons", "neighbours": "O at 2.05, 2.14, 2.34 and 2.41 Å; nearest metal Ga at 2.78 Å", "from_the_defect_Å": 1.84, "in_the_perfect_film": "O at 2.03, 2.13, 2.22, 2.26, 2.41 and 2.41 Å; nearest metal Ga at 3.00 Å", "moved_from_there_Å": 0.47, "s_electrons_gained_in_r²SCAN": 0.09, "in_the_perfect_film_in_r²SCAN": {"C_Q_MHz": -252, "η": 0.39}, "C_Q_MHz": {"r²SCAN": -169, "LAK": 166, "HSE06": -176}, "η": {"r²SCAN": 0.9, "LAK": 0.9, "HSE06": 1.0}}], "other_atoms_within_4_Å": {"columns": "the atom (and its neighbours), its distance from the defect in Å, C_Q in MHz in the perfect film in r²SCAN, the same here in r²SCAN, LAK and HSE06, and η here in r²SCAN", "rows": ["In 4 (5 O, was 6 O) 2.60 181 204 201 216 0.60", "O 119 (In3Ga) 2.68 -2.11 1.56 1.38 1.71 0.88", "O 162 (In3) 2.69 3.83 4.62 4.21 4.88 0.45", "In 9 (5 O, was 6 O) 2.70 163 -130 -129 -139 0.91", "O 95 (In2GaZn) 2.84 2.00 2.55 2.39 2.72 0.34", "O 141 (Ga3, was InGa3) 3.03 2.94 3.40 3.25 3.52 0.52", "O 152 (Ga3) 3.06 5.10 4.91 4.64 5.08 0.60", "O 155 (Ga3) 3.14 4.72 3.29 3.19 3.37 0.29", "O 161 (InGa2Zn) 3.16 3.32 3.60 3.36 3.72 0.05", "Ga 22 (5 O) 3.20 -20.2 -20.3 -20.4 -21.1 0.16", "O 147 (InGa2) 3.22 4.33 3.80 3.54 3.99 0.63", "O 81 (InGa2) 3.38 6.52 6.43 6.14 6.54 0.50", "O 101 (In2Ga2) 3.39 -2.18 -2.39 -2.27 -2.50 0.72", "In 3 (6 O) 3.63 -164 -183 -181 -192 0.47", "Ga 23 (5 O, was 6 O) 3.73 16.3 17.0 17.3 17.5 0.56", "O 126 (Ga3) 3.74 4.20 4.09 3.91 4.22 0.57", "Ga 12 (4 O) 3.79 16.3 15.7 15.8 16.3 0.34", "Ga 30 (5 O) 3.79 -12.1 -12.3 -12.5 -12.9 0.75", "O 134 (In2Ga) 3.91 3.69 3.73 3.58 3.88 0.32", "Ga 45 (4 O) 3.96 30.2 26.6 26.8 27.5 0.64", "O 98 (InGa2Zn) 3.99 2.69 2.53 2.40 2.65 0.47"]}, "run_times": ["r²SCAN ground state, with core levels and field gradients, in VASP, 2 runs (173 to 174 atoms): 760 to 909 s each on 16 vCPUs (Intel Xeon).", "LAK ground state, with core levels and field gradients, in VASP (173 atoms): 933 s on 16 vCPUs (AMD EPYC).", "HSE06 ground state, with core levels and field gradients, in VASP (173 atoms): 3,504 s on 16 vCPUs (AMD EPYC)."]}